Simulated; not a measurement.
{"formula": "Au2(SeO3)2(SeO4)", "space_group": "Cmc2_1", "property": "Mössbauer parameters", "of": {"nucleus": "197Au"}, "method": {"name": "r²SCAN+rVV10", "program": "dft", "known_error": "Those of linear gold(I) were 11 to 38% too small, and those of square-planar gold(III) up to 1.9 mm/s off, most of all where the measured one is near zero."}, "notes": ["Spin–orbit coupling is left out, which can move the gradients at and beside Au. In our tests it moved some heavy elements' by next to nothing, and Bi's in Bi₂Se₃ by over half.", "The remaining notes are on the crystal's structure and ground state.", "In our tests on compounds of Rh, Ir, Pd, Pt or Au with oxygen or a halogen, the gap in r²SCAN+rVV10 was typically 30 to 50% narrower than HSE06's, which may itself be too wide."], "structure": {"cell": {"a": 16.738, "b": 6.293, "c": 8.269}, "sites": [["Au", "8b", 0.1597, 0.0324, 0], ["Se", "4a", 0, 0.1351, 0.6558], ["Se", "8b", 0.1605, 0.4587, 0.3785], ["O", "4a", 0, 0.2349, 0.476], ["O", "4a", 0, 0.2897, 0.8111], ["O", "8b", 0.0793, 0.0362, 0.1783], ["O", "8b", 0.1533, 0.3461, 0.0219], ["O", "8b", 0.1698, 0.2776, 0.535], ["O", "8b", 0.2402, 0.0287, 0.8212]], "relaxed_in": "r²SCAN+rVV10", "starting_structure": "a measured one from the Crystallography Open Database"}, "values": {"sites": {"Au": {"isomer_shift_mm_per_s": null, "quadrupole_splitting_mm_per_s": -0.41, "Vzz_1e21_V_per_m2": -3.78, "asymmetry": 0.38, "Vzz_axis": "at 61° to its shortest bond (to O)"}}}, "ground_state": {"method": "r²SCAN+rVV10", "program": "dft", "energy_above_hull_meV_per_atom": 8, "magnetic_order": "none"}, "notes_on_the_results": {"notes": ["The parameters are for atoms at rest. Velocities are for the γ ray of 77.3 keV. The splitting has the sign of eQVzz, for the ground level's tabulated quadrupole moment Q of +547 mb (Stone, IAEA, INDC(NDS)-0833, 2021).", "At Au the isomer shift comes out as +0.05 mm/s.", "By Löwdin's projections in the DFT code, Au's d orbitals hold 8.97 electrons, and dxy + dx²−y² − (dxz + dyz)/2 − dz² is −0.56, with z along the axis of Vzz. These counts move charge from anions to cations, so they compare only between sites with like neighbours, and to about 0.03 electron. A positive imbalance makes Vzz more positive, but uneven p orbitals, which aren't counted, often outweigh it.", "The isomer shift is against a source in Pt, from the density at the nucleus by a straight line that is fitted to the measured shifts of 12 sites. It misses those by nearly a fifth of their range, so the shift isn't given as a value."]}, "run_times": {"this_property": ["r²SCAN+rVV10 single point with electric field gradients (30 atoms, 96 k-points): 68 s on 4 vCPUs (Intel Xeon).", "r²SCAN+rVV10 single point (30 atoms, 96 k-points): 28 s on 16 vCPUs (AMD EPYC).", "Together these used 12 vCPU-minutes."]}}